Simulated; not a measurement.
{"formula": "Cu2MgSiS4", "space_group": "Pmn2_1", "property": "the gap in a hybrid whose exact exchange follows the crystal's screening at every distance", "method": {"name": "a range-separated dielectric-dependent hybrid, starting from the crystal as relaxed in r²SCAN", "program": "dft", "run_in": "DD-RSH-CAM with spin–orbit coupling", "in_general": "DD-RSH-CAM (Chen et al., 2018, Phys. Rev. Materials 2, 073803) has full exact exchange at short range, and at long range a share 1/ε∞, by r²SCAN. Elements beyond Ni bring spin–orbit coupling, except beside some lanthanides. Zero-point motion is omitted. On 37 semiconductors without O or Cu, at measured cells, its mean error was 0.16 eV, and plain HSE06's 0.22. Many oxides' gaps are 0.5 to 1 eV too wide. The DFT code gives the permittivity, the screening and the levels. Our own scripts fit the range, and find the band edges, taking levels between the k-mesh's points from a like hybrid of shorter range.", "caveats": ["In our tests DD-RSH-CAM gives Cu₂O its measured gap, but makes those of CuCl, CuBr and CuI 0.5 to 0.8 eV too wide."]}, "notes": ["The DFT code calculated the crystal as relaxed in r²SCAN, with no atom moved, and made its orbitals self-consistent in the dielectric-dependent hybrid DD-RSH-CAM. Here its share of exact exchange falls from 100% at short range to 16.6% at long range, and the rest is PBE's. The share is half way down when two electrons are 0.37 Å apart.", "In our tests DD-RSH-CAM gives Cu₂O its measured gap, but makes those of CuCl, CuBr and CuI 0.5 to 0.8 eV too wide."], "values": {"band_gap_by_DD-RSH-CAM_in_eV": 3.82, "excess_of_the_least_direct_gap_over_the_band_gap_by_DD-RSH-CAM_in_eV": 0, "electronic_permittivity_by_r²SCAN": 6.02, "inverse_range_of_the_screening_in_Å⁻¹": 1.28}, "structure": {"cell": {"a": 7.543, "b": 6.406, "c": 6.17}, "sites": [["Cu", "4b", 0.2479, 0.1766, 0], ["Mg", "2a", 0, 0.3439, 0.4897], ["Si", "2a", 0, 0.678, 0.9919], ["S", "2a", 0, 0.3587, 0.889], ["S", "2a", 0, 0.6953, 0.3389], ["S", "4b", 0.2284, 0.8379, 0.8691]], "relaxed_in": "r²SCAN", "starting_structure": "a measured one from the Crystallography Open Database"}, "notes_on_the_results": {"notes": ["The share at long range is the inverse of the electronic permittivity, which by perturbation theory in r²SCAN is 6.02, the mean of the principal values 5.78, 6.11 and 6.17.", "The inverse range, μ = 1.28 Å⁻¹, is fitted to the screening, as calculated at 1254 wavevectors in the random-phase approximation on r²SCAN's bands.", "Band gap in DD-RSH-CAM, with spin–orbit coupling: 3.82 eV, direct, at Γ. Without the coupling the band gap is 3.83 eV. The change that the coupling makes was found on a coarser k-mesh."]}, "run_times": {"this_calculation": ["r²SCAN DFPT permittivity and Born charges with their ground state (16 atoms, 54 k-points, further k-points of its own for the field's response): 2.8 min on 4 vCPUs (Intel Xeon 6975P-C).", "RPA@r²SCAN dielectric matrix at one q-point with its ground state (16 atoms, 2 k-points, 1,244 empty bands, 150 eV screening cutoff): 35 s on 16 vCPUs (AMD EPYC).", "DD-RSH-CAM single point, 2 runs (16 atoms): 54 s (3×3×3 k-mesh) and 1.8 min (36 k-points) on 16 vCPUs (AMD EPYC).", "DD-RSH-CAM's screened stand-in single point with band energies, 2 runs (16 atoms): 1.9 min (3×3×3 k-mesh, bands at 7 k-points) and 3.6 min (36 k-points, bands at 6 k-points) on 16 vCPUs (AMD EPYC).", "r²SCAN+SOC single point with band energies (16 atoms, 24 k-points, with a search for the band edges over many further k-points): 29 s on 16 vCPUs (AMD EPYC).", "DD-RSH-CAM+SOC single point (16 atoms, 3×3×3 k-mesh): 5.9 min on 16 vCPUs (AMD EPYC).", "Together these used 4.2 vCPU-hours."]}}